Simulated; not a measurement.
{"formula": "Y4CoZn3", "space_group": "P4/mmm", "property": "electric field gradients and quadrupole couplings", "method": {"name": "r²SCAN", "program": "dft", "known_error": "In our tests on 74 crystals, none a known magnet or with a U, 83 quadrupole couplings lay typically 10% from the measured ones, but small ones can be far off, and in four salts with nearly degenerate d orbitals Fe's Mössbauer splittings were mostly 1.6 to 3 times too large."}, "notes": ["The gradients are for atoms at rest. Vzz is the tensor's principal value of largest size. A coupling is the size of eQVzz/h, for the isotope's tabulated quadrupole moment Q (Stone, IAEA, INDC(NDS)-0833, 2021). A site's number counts its element's sites in the structure's order.", "The remaining notes are on the crystal's structure and ground state.", "r²SCAN can give a metal moments that are too large, or that the real one lacks, and can choose the wrong order."], "caution": "Some of these results are doubtful; see the notes after them.", "values": {"sites": {"Y1": {"Vzz_1e21_V_per_m2": 0.64, "asymmetry": 0.0}, "Y2": {"Vzz_1e21_V_per_m2": null}, "Co": {"Vzz_1e21_V_per_m2": 0.69, "asymmetry": 0.0, "Vzz_axis": "along c", "isotope": "59Co", "quadrupole_coupling_size_MHz": 6.96, "highest_NQR_line_MHz": 1.49}, "Zn1": {"Vzz_1e21_V_per_m2": -0.3, "asymmetry": 0.0, "isotope": "67Zn", "quadrupole_coupling_size_MHz": 0.872, "highest_NQR_line_MHz": 0.262}, "Zn2": {"Vzz_1e21_V_per_m2": -0.77, "asymmetry": 0.0, "isotope": "67Zn", "quadrupole_coupling_size_MHz": 2.28, "highest_NQR_line_MHz": 0.684}}}, "structure": {"cell": {"a": 3.516, "c": 14.165}, "sites": [["Y", "2g", 0, 0, 0.1155], ["Y", "2g", 0, 0, 0.3727], ["Co", "1c", 0.5, 0.5, 0], ["Zn", "1d", 0.5, 0.5, 0.5], ["Zn", "2h", 0.5, 0.5, 0.2448]], "relaxed_in": "r²SCAN", "starting_structure": "a calculated one from the Alexandria database"}, "ground_state": {"method": "r²SCAN", "program": "dft", "energy_above_hull_meV_per_atom": 0, "magnetic_order": "antiferromagnetic", "kind_of_order_is_decided_in_this_method": false}, "notes_on_the_results": {"notes": ["In 10²¹ V/m², Vzz comes out as −0.36 (asymmetry 0.00) at Y2. That isn't given as a value, since it changes much with the k-points.", "At Co, a coarser mesh of k-points changes the gradient by 7%.", "By Löwdin's projections, Co's d orbitals hold 7.81 electrons, and dxy + dx²−y² − (dxz + dyz)/2 − dz² is −0.02, with z along the axis of Vzz. These counts move charge from anions to cations, so they compare only between sites with like neighbours, and to about 0.03 electron. A positive imbalance makes Vzz more positive, but uneven p orbitals, which aren't counted, often outweigh it.", "At Y1, Zn1 and Zn2, a coarser mesh of k-points may change the gradient by up to a quarter, or by 0.04 × 10²¹ V/m² where it is small.", "The gradients are those of the magnetic state, whose order, uneven filling of the orbitals or slight distortion can give a site a gradient or an asymmetry that the structure's symmetry forbids. Where it makes a site's atoms differ, the largest is given. Vzz runs from +0.52 to +0.64 at Y1, from −0.36 to −0.27 at Y2, from −0.30 to −0.20 at Zn1 and from −0.77 to −0.67 at Zn2. An NQR line leaves out the hyperfine field of that order, which would split it.", "The remaining notes are on the crystal's structure and ground state.", "The magnetic order is undecided, since the lowest states are too close to rank with confidence."]}, "run_times": {"this_property": ["r²SCAN single point with electric field gradients, 2 runs (32 atoms, spin-polarised): 90 s (144 k-points) and 2.0 min (225 k-points) on 16 vCPUs (AMD EPYC).", "r²SCAN single point (32 atoms, 196 k-points, spin-polarised): 2.5 min on 16 vCPUs (AMD EPYC).", "Together these used 97 vCPU-minutes."]}}